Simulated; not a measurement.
{"formula": "La2ScSnC", "space_group": "P4/mmm", "property": "orbital make-up of the electronic states", "method": {"name": "r²SCAN, with Löwdin's projections of the states", "program": "our DFT code", "known_error": "In our tests on 61 crystals, our DFT code and VASP agreed within 0.05 eV on a centre and 1 point on a share nine times in ten, but another choice of orbitals often changes a share by 10 to 60% of itself, and typically moves a centre by 0.1 eV, or by 0.3 for an early metal's d and 0.7 for a metal's p."}, "notes": ["Our DFT code projects the states on free atoms' orbitals, made orthogonal by Löwdin's method, and our own script averages over energy, so counts and shares are approximate.", "A shell's centre is the mean energy of the middle 80% of its filled states, over all its element's atoms, and its marks are the means around their 10% and 90% points. Its count includes its share of the bonds, so a formally empty shell has one too.", "Energies are from the Fermi level, and states are counted down to −12 eV, or −17 for La 5d, Sc 3d, Sn 5s, Sn 5p and C 2p. A shell may have gaps between its marks, so its centre is a mean and needn't be a level. Weight in a distant band can pull a mark far out, and the centre too.", "Densities of states are of both spins, and are converged to about 5%, except beside narrow peaks and in dips. Those at the Fermi level are averaged over about 0.1 eV, so beside a steep edge they take in its tail.", "The rest of the states lies in shells that aren't named, such as most elements' outer s, or in no orbital, as between the atoms. Most metals' empty p shells aren't projected on, so their neighbours' counts and shares take in part of that weight.", "The d shells of La and Sc are wide enough to take in part of the neighbours' states, so their weight in the filled states and at the Fermi level can be too high.", "The f shell of La is empty in the free atom, so its count is mixed in from other states, and its weight in the filled states and at the Fermi level depends much on the projection.", "These states are calculated without spin–orbit coupling, which would split Sn 5p."], "values": {"filled_shells": {"La 5d": {"electrons_per_atom": 2.1, "centre_eV": null, "lower_mark_eV": null, "upper_mark_eV": -0.5}, "La 4f": {"electrons_per_atom": 0.2, "centre_eV": -1.7, "lower_mark_eV": -4.9, "upper_mark_eV": -0.5}, "Sc 3d": {"electrons_per_atom": 1.6, "centre_eV": -1.73, "lower_mark_eV": null, "upper_mark_eV": -0.2}, "Sn 5s": {"electrons_per_atom": 1.4, "centre_eV": -7.23, "lower_mark_eV": -7.5, "upper_mark_eV": -6.8}, "Sn 5p": {"electrons_per_atom": 3.0, "centre_eV": -1.93, "lower_mark_eV": -3.0, "upper_mark_eV": -1.2}, "C 2p": {"electrons_per_atom": 3.3, "centre_eV": -2.16, "lower_mark_eV": -3.5, "upper_mark_eV": -1.1}}, "states_at_the_fermi_level_per_eV_per_atom": 0.64, "mean_states_per_eV_per_atom_in_ranges_from_the_fermi_level": {"−1.5 to 0 eV": 0.52, "−0.3 to 0 eV": 0.45, "0 to 0.3 eV": 1.03, "0 to 1.5 eV": 0.98}, "shares_at_the_fermi_level_percent": {"La 5d": 49, "Sc 3d": 34, "La 4f": 5, "C 2p": 3, "Sn 5p": 3, "Sn 5s": 1, "the rest": 6}, "states_at_the_fermi_level_per_eV_per_atom_of_its_element": {"La 5d": 0.78, "La 4f": 0.076, "Sc 3d": 1.07, "Sn 5s": 0.017, "Sn 5p": 0.087, "C 2p": 0.1}}, "structure": {"cell": {"a": 5.25, "c": 4.615}, "sites": [["La", "2e", 0, 0.5, 0.5], ["Sc", "1a", 0, 0, 0], ["Sn", "1c", 0.5, 0.5, 0], ["C", "1b", 0, 0, 0.5]], "relaxed_in": "r²SCAN", "starting_structure": "a calculated one from the Alexandria database"}, "ground_state": {"method": "r²SCAN", "program": "our DFT code", "energy_above_hull_meV_per_atom": 92, "magnetic_order": "none"}, "notes_on_the_results": {"notes": ["Part of La 5d lies far down, among the s bands, which pull its lower mark down to −7.1 eV, and can pull its centre too, which comes out at −2.32 eV, so neither is given as a value.", "Part of Sc 3d lies far down, among the s bands, which pull its lower mark down to −5.5 eV, so that isn't given as a value.", "Within 1.5 eV of the Fermi level the density of states, per eV and atom and averaged over about 0.1 eV, is highest (1.21) at +0.25 eV. Within 1.5 eV of the Fermi level it is lowest (0.095) at −0.65 eV."]}, "run_times": {"this_property": ["Our DFT code, r²SCAN single point with density of states (5 atoms, 392 k-points, 2,366-point k-mesh for the density of states): 29 s on 4 vCPUs (AMD EPYC)."]}}